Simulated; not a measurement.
{"formula": "Na2NpO4", "space_group": "Pbam", "property": "refractive index and optical absorption", "method": {"name": "r²SCAN by independent particles, moved to HSE06's gap, without excitons, local fields, phonons or spin–orbit coupling", "program": "dft", "known_error": "We have no test on magnets, and in our tests on 54 other crystals with direct gaps over 1.2 eV, it missed the refractive index measured below the gap by 3% on average."}, "notes": ["Spin–orbit coupling, which is left out, splits a partly filled f shell, and may change the gap and this spectrum markedly.", "The onsets share the error of HSE06's gap. We have no test on such magnets, and in our tests on four magnetic dioxides of actinides HSE06 missed the measured gap by 0.3 eV on average.", "The remaining notes are on the crystal's structure and ground state.", "A partly filled 5f shell has several states in r²SCAN, and a calculation can end in one that is up to 0.1 eV per atom above the lowest, with another gap and another ranking of the magnetic orders.", "The ground state's moments on neptunium are the spins alone, without the orbital moments that spin–orbit coupling brings. The real moments on neptunium, and their order, may be quite different, or they may vanish.", "r²SCAN puts the filled 5f levels of neptunium too high and the empty ones too low, so the real gap may be much wider than r²SCAN's, as it was by 1.5 to 2 eV in our tests of three dioxides.", "With spin–orbit coupling a gap in r²SCAN is usually too narrow, so it needn't be nearer the real one than the gap without.", "r²SCAN can choose the wrong magnetic order, or give one to a crystal that really has none."], "caution": "Some of these results are doubtful; see the notes after them.", "structure": {"cell": {"a": 5.691, "b": 9.633, "c": 3.473}, "sites": [["Na", "4g", 0.0619, 0.3167, 0], ["Np", "2b", 0, 0, 0.5], ["O", "4g", 0.2121, 0.0538, 0], ["O", "4h", 0.1396, 0.8217, 0.5]], "relaxed_in": "r²SCAN", "starting_structure": "a calculated one from the Open Quantum Materials Database"}, "values": {"refractive_index_at_long_wavelengths": 1.91, "electronic_permittivity": 3.65, "refractive_index_at_589_nm": 1.96, "refractive_index_at_589_nm_by_polarisation": {"along a": 1.81, "along b": 1.96, "along c": 2.09}, "birefringence_at_long_wavelengths": 0.237, "birefringence_at_589_nm": 0.272, "abbe_number": 27, "onset_of_direct_absorption_at_1_per_μm_eV": 4.26, "onset_above_band_gap_eV": 0.83, "onset_of_direct_absorption_at_10_per_μm_eV": 4.73, "direct_absorption_at_589_nm_per_μm": 0, "efficiency_of_an_ideal_solar_cell_0.5_μm_thick_by_direct_absorption_percent": 0.2}, "ground_state": {"method": "r²SCAN", "program": "dft", "energy_above_hull_meV_per_atom": 0, "magnetic_order": "antiferromagnetic"}, "notes_on_the_results": {"notes": ["Every transition is moved up by 1.91 eV, which makes the least direct gap 3.43 eV, as in HSE06. That is also its band gap.", "The transition across r²SCAN's least direct gap is forbidden or nearly so: its Kane energy 2|p|²/m is under 0.01 eV. The first transition at that point whose mean Kane energy is 1 eV or more lies 2.40 eV higher.", "Direct absorption that is under 1 per μm, but can still matter in a thick piece, begins at the least direct gap of 3.43 eV.", "Some polarisation reaches 1 per μm at 4.21 eV, and at 4.44 eV all of them do, a spread of 0.23 eV. By axis, it is first reached at 4.29 eV along a, 4.44 eV along b and 4.21 eV along c. In between, the strongest absorption falls back to 1.7 per μm, at 4.39 eV.", "Up to 10 eV, the mean ε₂, smoothed by 0.1 eV, has peaks of 2.7 at 5.3 eV, 4.1 at 6.0 eV, 3.7 at 8.0 eV and 4.2 at 9.5 eV.", "The shift exceeds the gap that it corrects, so the strength of the absorption near the edge is uncertain. Where that absorption is strong, the index is uncertain too, even at long wavelengths. In a magnet one shift for all transitions is crude, and those within an ion's own shell, which colour many such crystals, are missing. With Np, spin–orbit coupling could lower the edge by anything from almost nothing to about 1.2 eV, and no value from this spectrum is corrected for that. If p, d or f levels of Np form a band edge, spin–orbit coupling mixes them, which can brighten a weak or forbidden transition, though not one that parity forbids, and can shrink the spread between polarisations. r²SCAN misplaces the f levels of Np, so the transitions from or to them are unreliable."]}, "run_times": {"this_property": ["HSE06 single point with band energies, 2 runs (28 atoms, 24 k-points, bands at 4 k-points, spin-polarised): 8.0 to 8.7 min each on 16 vCPUs (AMD EPYC).", "PBEsol+U single point, 2 runs (28 atoms, 8 k-points, spin-polarised): 9 to 11 s each on 4 vCPUs (AMD EPYC).", "PBEsol+U search for the lowest filling of the orbitals (28 atoms, 8 k-points, spin-polarised, light settings): 12 s on 4 vCPUs (AMD EPYC).", "r²SCAN single point with independent-particle optics, 2 runs (28 atoms, 96 k-points, spin-polarised): 41 s (1 k-point for the optics, 88 empty bands) and 23 min (131 empty bands, k·p interpolation between the k-points) on 16 vCPUs (AMD EPYC).", "Together these used 11 vCPU-hours."]}}